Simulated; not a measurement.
{"formula": "Ag2GaAlO4", "space_group": "P-3m1", "property": "point defect", "of": {"defect": "Ga vacancy"}, "method": {"name": "HSE06 supercell at one k-point, with the atoms held where r²SCAN left them after a search in PBEsol, and corrected for its size", "program": "VASP 6.6.1, with our DFT code for the band gap and the permittivities, and pydefect 0.10.1 for the correction", "known_error": "This sort of defect wasn't checked systematically, but donors' levels deeper than 0.1 eV were 0.3 eV from measured ones on average, and anion vacancies' 0.5 eV; it binds localised holes less deeply than our study in r²SCAN, by up to 2 eV in the widest gaps."}, "notes": ["Charges from +3 to −3 were calculated, in a supercell of 96 atoms whose images lie 10.2 Å apart. There, at one mean-value k-point, away from Γ, VASP relaxed 30 defect structures with PBEsol, and then, with r²SCAN, the best at each charge that the defect held. A relaxation stops, often at its first step in the second functional, once it is predicted to gain under 4 meV more in the first or 8 meV in the second, and that gain is counted. One that runs out of steps may have up to 50 meV left. The size correction (after Kumagai and Oba) uses a static permittivity of 8.2 to 11.4 by axis.", "At a charge of −1 or above, the vacancy's holes can bond the anions around it in many ways. So further starting structures brought those anions together, or moved one towards the empty site. The most promising new structures, if any, were also relaxed in r²SCAN, and count where it finds them clearly lower. A still lower one isn't ruled out.", "Only the nearest neighbours are listed, so longer bonds may be left out.", "The remaining notes are on the crystal's structure and ground state.", "r²SCAN puts Cu's and Ag's filled d levels too high, so such a compound's gap is typically 0.8 to 1.5 eV too narrow, and can close."], "caution": "Some of these results are doubtful; see the notes after them.", "structure": {"cell": {"a": 2.931, "c": 12.349}, "sites": [["Ag", "2d", "1/3", "2/3", 0.253], ["Ga", "1a", 0, 0, 0], ["Al", "1b", 0, 0, 0.5], ["O", "2d", "1/3", "2/3", 0.0827], ["O", "2d", "1/3", "2/3", 0.4238]], "relaxed_in": "r²SCAN", "starting_structure": "a calculated one from the Open Quantum Materials Database"}, "values": {"host_band_gap_eV": 2.42, "stable_charges": null, "transition_levels": [{"charges": "+1/-1", "above_valence_band_eV": null, "below_conduction_band_eV": null}, {"charges": "-1/-2", "above_valence_band_eV": 0.73, "below_conduction_band_eV": 1.69}, {"charges": "-2/-3", "above_valence_band_eV": 1.2, "below_conduction_band_eV": 1.22}]}, "ground_state": {"method": "r²SCAN", "program": "our DFT code", "energy_above_hull_meV_per_atom": 8, "magnetic_order": "none"}, "notes_on_the_results": {"notes": ["VASP then ran HSE06 on five of the defect's structures and on the perfect cell, with the atoms held. Those are the states that were stable in r²SCAN or might become so, and the hybrid hasn't tested any other charge. The valence-band top is the perfect cell's highest level, moved by r²SCAN's step from its k-point to the true top, and the gap of 2.4 eV is HSE06's by our DFT code.", "As the Fermi level rises through the gap, the defect's charge seems to go from +1 to −1, then −2, then −3. (+1/−1) isn't settled: at a charge of 0, its hole might trap itself in so polar a crystal, and no distortion that would trap it was calculated. Whatever that state's energy, the charges +1 and −1 cross 0.67 eV above the valence-band top and 1.76 eV below the conduction-band bottom, so the acceptor level is at least that deep. The charge of +1 may not be stable at all, since the state at a charge of 0 may lie lower. (−1/−2) lies 0.73 eV above the valence-band top and 1.69 eV below the conduction-band bottom. (−2/−3) lies 1.20 eV above the valence-band top and 1.22 eV below the conduction-band bottom.", "Counting from the valence-band top, the study from r²SCAN's energies, in the same gap, has (+1/−2) unsettled at 0.52 eV; (−2/−3) at 1.27 eV. That study's energy at a charge of −2 isn't plain r²SCAN's, whose self-interaction tends to spread a carrier. The trapped hole's energy is taken from its orbital, as calculated in the same structure without that carrier.", "At a charge of −3, its 6 nearest O (at first 1.98 Å away) move about 0.2 Å outwards. At a charge of −2, with one unpaired electron and 49% of the atoms' spin on one O, its 6 nearest O (at first 1.98 Å away) move about 0.15 Å outwards. At a charge of −1, its 6 nearest O (at first 1.98 Å away) move by up to 0.3 Å outwards and 0.3 Å inwards, and two O have formed a bond of 1.53 Å. At a charge of +1, one O atom nearby moves 1.7 Å, into the empty site, and then has 2 O at 1.44 to 1.51 Å.", "At a charge of +1, HSE06 leaves a force of 1.3 eV/Å, net of any in the perfect cell, on an atom, so that state might gain up to some tenths of an eV by relaxing. With self-interaction taken out, the study in r²SCAN traps a hole 1.27 eV from the valence-band top, at a charge of −2. Methods can differ by half an eV or more on such a carrier, even on one structure.", "The study in r²SCAN has these doubts, which the hybrid hasn't tested. With the Fermi level at the valence-band top, Ag on Ga's site and a distant vacancy of Ag together cost 2.4 eV less, so there this vacancy may turn into such a pair.", "HSE06 often makes so wide a gap too narrow, by a few tenths of an eV or, in the widest, by over 2 eV, so levels may lie further from one edge or both than is given, and one just inside the true gap may be missed."]}, "run_times": {"this_property": ["Our DFT code, r²SCAN single point (8 atoms, 128 k-points): 5 s on 4 vCPUs (AMD EPYC).", "Our DFT code, HSE06 single point with band energies (8 atoms, 225 k-points, bands at 3 k-points): 62 s on 16 vCPUs (AMD EPYC).", "Our DFT code, r²SCAN single point with band energies (8 atoms, 225 k-points, bands at 4 k-points): 7 s on 4 vCPUs (AMD EPYC).", "Our DFT code, r²SCAN DFPT Γ-point phonons, permittivity and Born charges with their ground state (8 atoms, 225 k-points, further k-points of its own for the field's response): 18 s on 16 vCPUs (AMD EPYC).", "pydefect, finite-size charge corrections, 45 runs: 2 to 5 s each on 4 vCPUs, summing to 1.9 min.", "Its runs, timed or not, include those on the perfect crystal, and the semilocal search for the defect's structures."]}}